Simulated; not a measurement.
{"formula": "La3Si2O8F", "space_group": "C2/c", "property": "refractive index and optical absorption", "method": {"name": "r²SCAN by independent particles, moved to HSE06's gap, without excitons, local fields, phonons or spin–orbit coupling", "program": "dft", "known_error": "In our tests on 54 crystals with direct gaps over 1.2 eV, it missed the refractive index measured below the gap by 3% on average, while Abbe numbers were about a quarter too high, and absorption near the edge was often only half the measured."}, "notes": ["r²SCAN misplaces the f levels of La, so the transitions from or to them are unreliable.", "The onsets share the error of HSE06's gap. In our tests on 19 crystals other than halides to which it gave over 6 eV, HSE06 missed the measured gap, mostly an edge of absorption, by 0.65 eV on average, and was usually too narrow.", "The remaining notes are on the crystal's structure and ground state.", "The gap in r²SCAN is typically 20 to 30% too narrow, by our tests."], "values": {"refractive_index_at_long_wavelengths": 1.78, "electronic_permittivity": 3.17, "refractive_index_at_589_nm": 1.8, "refractive_index_at_589_nm_by_polarisation": {"nearly perpendicular to the bc plane": 1.78, "along b": 1.8, "at 5° from c": 1.81}, "birefringence_at_long_wavelengths": 0.03, "birefringence_at_589_nm": 0.032, "abbe_number": 58, "onset_of_direct_absorption_at_1_per_μm_eV": 6.81, "onset_above_band_gap_eV": 0.21, "onset_of_direct_absorption_at_10_per_μm_eV": 7.12, "direct_absorption_at_589_nm_per_μm": 0, "efficiency_of_an_ideal_solar_cell_0.5_μm_thick_by_direct_absorption_percent": 0.0}, "structure": {"cell": {"a": 13.659, "b": 6.514, "c": 8.976, "beta": 96.99}, "sites": [["La", "4e", 0, 0.1039, 0.25], ["La", "8f", 0.1722, 0.4005, 0.6785], ["Si", "8f", 0.1595, 0.046, 0.0237], ["O", "8f", 0.0763, 0.1318, 0.5392], ["O", "8f", 0.1422, 0.2355, 0.1349], ["O", "8f", 0.1526, 0.1022, 0.8469], ["O", "8f", 0.2328, 0.443, 0.4223], ["F", "4e", 0, 0.4911, 0.25]], "relaxed_in": "r²SCAN", "starting_structure": "a guess, made by putting other elements into another crystal's structure, and relaxing or resizing it with learned potentials"}, "ground_state": {"method": "r²SCAN", "program": "dft", "energy_above_hull_meV_per_atom": 0, "magnetic_order": "none"}, "notes_on_the_results": {"notes": ["Every transition is moved up by 1.34 eV, which makes the least direct gap 6.61 eV, as in HSE06. That is also its band gap.", "The transition across r²SCAN's least direct gap, at Γ, is weak: its Kane energy 2|p|²/m is 0.02 eV, as a mean over polarisations. The first transition at that point whose mean Kane energy is 1 eV or more lies 1.26 eV higher.", "Some polarisation reaches 1 per μm at 6.79 eV, and at 6.91 eV all of them do, a spread of 0.12 eV. The first polarisation lies along b and the last at 17° from a, 90° apart.", "Up to 14 eV, the mean ε₂, smoothed, has peaks of 2.0 at 7.7 eV and 5.1 at 10.2 eV."]}, "run_times": {"this_property": ["HSE06 single point with band energies (28 atoms, 18 k-points, bands at 6 k-points): 44 s on 16 vCPUs (AMD EPYC).", "r²SCAN single point with independent-particle optics, 2 runs (28 atoms, 50 k-points): 23 s (1 k-point for the optics, 126 empty bands) and 5.5 min (157 empty bands) on 16 vCPUs (AMD EPYC).", "Together these used 1.8 vCPU-hours."]}}